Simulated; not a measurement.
{"formula": "Sc3ZrBi4", "space_group": "Cmmm", "property": "optical response and colour of a metal", "method": {"name": "r²SCAN+rVV10", "program": "dft", "known_error": "In our tests on 21 metals, its reflectance near 633 nm missed the measured one by 4 percentage points in the median, but by 19 to 28 in copper, TiN and AuAl₂, and in an earlier test by 38 in VN."}, "notes": ["The spectrum is that of independent particles, without local fields or spin–orbit coupling. The free electrons' damping isn't calculated, but taken as 0.1 eV. The transitions between bands are smeared by 0.1 eV, and their lifetimes, which would smooth peaks and dips, are left out.", "A reflectance is a flat surface's at normal incidence, and the colour is that of its mirror reflection in daylight. They and ε are means over polarisations. The film is free-standing and has that mean ε, and the sunlight is AM1.5G. The sphere is far smaller than the wavelength, and a value for a range is a mean over photon energy.", "The lowest plasmon is taken as the first energy at which ε₁ rises through zero with an ε₂ under 2, or under 5 if that zero is sharp. The strongest peak of energy loss can lie far higher. Over 8 eV ε₁ often grazes zero, so the plasmon can be many eV wide, and another zero could have counted. Its energy hasn't been tested against measurement."], "values": {"unscreened_plasma_energy_of_free_electrons_eV": 3.37, "least_unscreened_plasma_energy_over_polarisations_eV": 3.25, "polarisation_of_plasmon_and_onset": "none, as they are those of the mean ε", "lowest_plasmon_eV": 15.6, "interband_onset_eV": null, "reflectance_percent": {"450 nm": 46, "550 nm": 46, "633 nm": 47, "650 nm": 47}, "permittivity_at_633_nm": {"ε1": 10, "ε2": 18}, "interband_ε2": {"0.5 eV": 11, "0.75 eV": 13, "1 eV": 12, "1.25 eV": 14, "1.5 eV": 14, "2 eV": 18, "3 eV": 17, "5 eV": 8.5}, "colour_CIELAB": {"L*": 74, "a*": 1, "b*": 0, "C*": 1}, "sunlight_absorbed_by_an_opaque_piece_percent": 54, "daylight_through_a_10_nm_film_percent": 26, "width_of_hyperbolic_range_eV": 0.0, "absorption_of_a_small_sphere_in_water_um2_per_um3": {"400 to 700 nm": 11, "700 to 1350 nm": 5.0}, "mean_interband_ε2_from_800_to_2500_nm": 13}, "structure": {"cell": {"a": 8.462, "b": 11.949, "c": 4.212}, "sites": [["Sc", "2a", 0, 0, 0], ["Sc", "4f", 0.25, 0.25, 0.5], ["Zr", "2b", 0.5, 0, 0], ["Bi", "4h", 0.2485, 0, 0.5], ["Bi", "4i", 0, 0.2493, 0]], "relaxed_in": "r²SCAN+rVV10", "starting_structure": "a calculated one from the Alexandria database"}, "ground_state": {"method": "r²SCAN+rVV10", "program": "dft", "energy_above_hull_meV_per_atom": 43, "magnetic_order": "none"}, "notes_on_the_results": {"notes": ["The free electrons' plasma energy is 3.37 eV (3.2 along a, 3.4 along b and 3.4 along c). The mean ε₁ first rises through zero at 0.74 eV, but with an ε₂ of 16 that is too damped to count as a plasmon. The lowest zero that is sharp, or has little loss, is the plasmon at 15.60 eV.", "Up to 8 eV, the mean ε₂ of the transitions between bands has local peaks of 18 at 2.0 eV and 9.5 at 5.8 eV. It is already over 1 at 0.3 eV, the lowest energy that is looked at, so no onset is given. A clear window, in which it stays under 1 just above the plasmon, is looked for only where the plasmon lies under 5 eV.", "The absorption of a small sphere of it in water has no strong, clear peak between 0.5 and 5 eV, but rises to 60 μm² per μm³ by 5 eV. The sphere's plasmon needs ε₁ near −3.5 and a small ε₂.", "From 0.70 eV to 0.77 eV, ε₁ is negative for one polarisation and positive for another. But to count as hyperbolic it has to be larger in size than ε₂ in both, and no such range is 0.05 eV wide. Within that stretch it comes nearest at 0.74 eV, where ε is 1.2 + 16i along a, 0.17 + 15i along b and −1.1 + 15i along c."]}, "run_times": {"this_property": ["r²SCAN+rVV10 single point with independent-particle optics (8 atoms, 250 k-points, 133 bands, k·p interpolation between the k-points): 1.9 min on 4 vCPUs (AMD EPYC)."]}}